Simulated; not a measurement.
{"formula": "Cs3Rb2Br5", "space_group": "C2/m", "property": "spin–orbit splittings at the band edges", "method": {"name": "r²SCAN with spin–orbit coupling", "program": "dft", "known_error": "In our tests on 11 semiconductors with no atom heavier than tellurium, r²SCAN's split-off energies were typically 5% under the measured ones (in Carrier and Wei, arXiv:cond-mat/0403409), while its gaps are usually too narrow, and its spin splittings have had only one test against measurement (Sakano et al., arXiv:1205.3005)."}, "notes": ["The bands, and so the gap, were made self-consistent with spin–orbit coupling, with no atom moved.", "The crystal has an inversion, which with time reversal keeps every level twofold, so no band's spins are split.", "The remaining notes are on the crystal's structure and ground state.", "The gap of a halide in r²SCAN+rVV10 is typically 25 to 35% too narrow, by our tests."], "caution": "Some of these results are doubtful; see the notes after them.", "values": {"r²SCAN_gap_without_the_coupling_eV": 4.97, "r²SCAN_gap_with_the_coupling_eV": 4.81, "valence_top_at": "Γ", "conduction_bottom_at": "Γ", "valence_spin_splitting_meV": 0, "valence_spin_splitting_coefficient_α_eV_Å": 0, "conduction_spin_splitting_meV": 0, "conduction_spin_splitting_coefficient_α_eV_Å": 0}, "structure": {"cell": {"a": 16.551, "b": 4.994, "c": 12.298, "beta": 119.66}, "sites": [["Cs", "2a", 0, 0, 0], ["Cs", "4i", 0.2059, 0, 0.7971], ["Rb", "4i", 0.4017, 0, 0.595], ["Br", "2c", 0, 0, 0.5], ["Br", "4i", 0.1958, 0, 0.314], ["Br", "4i", 0.4034, 0, 0.1108]], "relaxed_in": "r²SCAN+rVV10", "starting_structure": "a calculated one from the Alexandria database"}, "ground_state": {"method": "r²SCAN+rVV10", "program": "dft", "energy_above_hull_meV_per_atom": 31, "magnetic_order": "none"}, "notes_on_the_results": {"notes": ["Without the coupling, the valence edge at Γ has three levels within 12 meV. With it, the second pair of levels there lies 9.5 meV lower than the first, and the third 191 meV lower. The closest fit to one threefold level has a split-off energy of 186 meV. That doesn't count as a value, since without the coupling another level lies only 134 meV beyond them, and may be among those pairs.", "Without the coupling, the conduction edge isn't a threefold level that lies clear of the other bands, so it gets no split-off energy.", "The remaining notes are on the crystal's structure and ground state.", "Learned potentials relaxed some other structures of this formula and put them higher, and DFT didn't calculate them, so one may still be lower."]}, "run_times": {"this_property": ["r²SCAN single point, 2 runs (10 atoms): 7 s (24 k-points) and 40 s (108 k-points) on 4 vCPUs (Intel Xeon).", "r²SCAN single point with band energies (10 atoms, 24 k-points, bands at 64 k-points): 9 s on 16 vCPUs (AMD EPYC).", "r²SCAN single point with band energies (10 atoms, 24 k-points, bands at 5 k-points): 12 s on 4 vCPUs (Intel Xeon).", "r²SCAN+SOC single point with band energies (10 atoms, 24 k-points, with a search for the band edges over many further k-points): 13 s on 16 vCPUs (Intel Xeon).", "Together these used 9.8 vCPU-minutes."]}}